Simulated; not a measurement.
{"formula": "MgNb4VO12", "space_group": "P1", "property": "altermagnetism and spin splitting", "method": {"name": "r²SCAN+U (U = 1 eV on V)", "program": "dft", "known_error": "Its classing of a given order agreed with a second analysis for all 137 antiferromagnets in our tests, so it is as sure as the calculated order and structure."}, "notes": ["In the calculated order, spins are parallel out to 5.23 Å, and opposed in all of the V–V pairs at 5.56 Å and in 2/3 at 7.63 Å. The real crystal's pattern can be another.", "The remaining notes are on the crystal's structure and ground state.", "In our tests on oxides, the gap in r²SCAN with a U missed measured ones by 0.5 eV on average, and was about as often too wide as too narrow.", "r²SCAN+U can choose the wrong magnetic order, or give one to a crystal that really has none."], "values": {"is_altermagnet": false, "largest_spin_moment_within_a_sphere_μB": 2.04}, "structure": {"cell": {"a": 5.225, "b": 5.56, "c": 7.637, "alpha": 85.09, "beta": 89.98, "gamma": 89.99}, "sites": [["Mg", "1a", 0.0013, 0.0003, 0.0003], ["Nb", "1a", 0.501, 0.0813, 0.7896], ["Nb", "1a", 0.5011, 0.0731, 0.2846], ["Nb", "1a", 0.9976, 0.574, 0.7896], ["Nb", "1a", 0.9985, 0.5818, 0.2924], ["V", "1a", 0.4981, 0.4876, 0.4947], ["O", "1a", 0.0873, 0.627, 0.0557], ["O", "1a", 0.1985, 0.9095, 0.7715], ["O", "1a", 0.2102, 0.317, 0.3602], ["O", "1a", 0.3143, 0.4275, 0.7385], ["O", "1a", 0.3188, 0.7931, 0.3708], ["O", "1a", 0.3619, 0.1081, 0.0562], ["O", "1a", 0.5943, 0.1249, 0.5515], ["O", "1a", 0.6899, 0.4132, 0.2656], ["O", "1a", 0.7197, 0.825, 0.8586], ["O", "1a", 0.818, 0.9309, 0.2348], ["O", "1a", 0.8202, 0.2922, 0.8763], ["O", "1a", 0.8633, 0.6095, 0.5581]], "relaxed_in": "r²SCAN+U (U = 1 eV on V)", "starting_structure": "a calculated one from the Materials Project"}, "ground_state": {"method": "r²SCAN+U", "program": "dft", "energy_above_hull_meV_per_atom": 70, "magnetic_order": "antiferromagnetic"}, "notes_on_the_results": {"notes": ["It isn't an altermagnet, since a translation takes one spin's atoms to the other's, which makes the two spins' bands the same at every k-point. None of the orders that were searched is one."]}}